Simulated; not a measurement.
{"formula": "BaLaCuSe3", "space_group": "Pnma", "property": "refractive index and optical absorption", "method": {"name": "r²SCAN+rVV10 by independent particles, moved to HSE06's gap, without excitons, local fields, phonons or spin–orbit coupling", "program": "dft", "known_error": "In our tests on 54 crystals with direct gaps over 1.2 eV, it missed the refractive index measured below the gap by 3% on average, while Abbe numbers were about a quarter too high, and absorption near the edge was often only half the measured."}, "notes": ["r²SCAN+rVV10 misplaces the f levels of La, so the transitions from or to them are unreliable.", "The onsets share the error of HSE06's gap. In our tests on 80 compounds of Cu or Ag, HSE06 missed the measured gap by 0.35 eV on average, and was usually too narrow.", "The remaining notes are on the crystal's structure and ground state.", "A crystal with this formula and space group has been made, but this one began from another, predicted structure, and needn't have the same arrangement of atoms.", "r²SCAN+rVV10 puts Cu's and Ag's filled d levels too high, so such a compound's gap is typically 0.6 to 1.1 eV too narrow, and can close."], "caution": "Some of these results are doubtful; see the notes after them.", "structure": {"cell": {"a": 11.772, "b": 4.385, "c": 12.194}, "sites": [["Ba", "4c", 0.1863, 0.25, 0.0046], ["La", "4c", 0.013, 0.25, 0.6828], ["Cu", "4c", 0.2559, 0.25, 0.2909], ["Se", "4c", 0.1108, 0.25, 0.4404], ["Se", "4c", 0.2758, 0.25, 0.7026], ["Se", "4c", 0.4517, 0.25, 0.3533]], "relaxed_in": "r²SCAN+rVV10", "starting_structure": "a calculated one from the Open Quantum Materials Database"}, "values": {"refractive_index_at_long_wavelengths": 2.66, "electronic_permittivity": 7.09, "refractive_index_at_589_nm": 2.97, "refractive_index_at_589_nm_by_polarisation": {"along a": 3.02, "along b": 2.98, "along c": 2.92}, "birefringence_at_long_wavelengths": 0.024, "birefringence_at_589_nm": 0.102, "abbe_number": null, "onset_of_direct_absorption_at_1_per_μm_eV": 1.94, "onset_above_band_gap_eV": 0.28, "onset_of_direct_absorption_at_10_per_μm_eV": 2.95, "direct_absorption_at_589_nm_per_μm": 1.8, "efficiency_of_an_ideal_solar_cell_0.5_μm_thick_by_direct_absorption_percent": 20.3}, "ground_state": {"method": "r²SCAN+rVV10", "program": "dft", "energy_above_hull_meV_per_atom": 0, "magnetic_order": "none"}, "notes_on_the_results": {"notes": ["Every transition is moved up by 0.54 eV, which makes the least direct gap 1.66 eV, as in HSE06. That is also its band gap.", "The transition across r²SCAN+rVV10's least direct gap, at Γ, is forbidden or nearly so: its Kane energy 2|p|²/m is under 0.01 eV. The first transition at that point whose mean Kane energy is 1 eV or more lies 1.06 eV higher.", "Some polarisation reaches 1 per μm at 1.85 eV, and at 2.24 eV all of them do, a spread of 0.39 eV. By axis, it is first reached at 2.13 eV along a, 2.24 eV along b and 1.85 eV along c.", "Up to 9 eV, the mean ε₂, smoothed by 0.1 eV, has peaks of 7.2 at 3.7 eV and 9.0 at 7.1 eV.", "Light of 589 nm lies above the direct gap, so the index there is the real part of a complex one, which we haven't tested and which can change fast with the wavelength. The mean index rises by 0.1895 from 656 to 486 nm, for an Abbe number of 10.4, which doesn't count, since the crystal absorbs at or near those wavelengths.", "Sunlight (AM1.5G) offers 23.8 mA/cm² above the band gap of 1.66 eV, of which a film 500 nm thick on a mirror, with no reflection at its front, absorbs 16.4. With only the radiative loss of a perfect absorber with that gap, a film's efficiency would be 20.3%."]}, "run_times": {"this_property": ["HSE06 single point with band energies (24 atoms, 24 k-points, bands at 2 k-points): 60 s on 32 vCPUs (Intel Xeon).", "r²SCAN+rVV10 single point with independent-particle optics (24 atoms, 32 k-points, 357 bands, k·p interpolation between the k-points): 8.3 min on 4 vCPUs (Intel Xeon).", "r²SCAN+rVV10 single point with independent-particle optics (24 atoms, 32 k-points, 1 k-point for the optics, 105 empty bands): 40 s on 16 vCPUs (Intel Xeon).", "Together these used 76 vCPU-minutes."]}}